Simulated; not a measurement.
{"formula": "BaMg2Bi2", "space_group": "I4/mmm", "property": "surface energy and band edges", "of": {"face": "(0 0 1)", "termination": "half a plane of Ba, with Bi at 1.92 Å beneath it as cut"}, "method": {"name": "r²SCAN+rVV10 on a slab, with HSE06 for the band edges that are marked so", "program": "dft", "known_error": "In our tests on ten faces, ionisation energies were on average 0.4 eV off in HSE06 and 0.8 in r²SCAN, and up to 1.1 and 1.7 too low (MgO), and seven faces' affinities 0.3 and 0.4 eV off on average, and up to 0.9 and 1.2; the surface energy is untested."}, "notes": ["The cut leaves half of one plane on each side, and a face that ends in a whole plane can have very different values.", "The cut breaks 18.7 Ba–Bi (3.79 Å) bonds per nm², for the two new faces together.", "The slab is bare and stoichiometric. A learned potential (PET-OMat) chose its cut and starting positions, from which r²SCAN+rVV10 relaxed it, with its middle held. A reconstruction may have been missed.", "The remaining notes are on the crystal's structure and ground state.", "The ground state's two gaps alone don't show whether spin–orbit coupling has inverted the bands.", "Without spin–orbit coupling, the gap in r²SCAN+rVV10 of a compound of Pb, Bi or Po can be far wider than the real one, as it is in PbTe and Bi₂Te₃.", "With spin–orbit coupling a gap in r²SCAN+rVV10 is usually too narrow, unless the bands are inverted, so it needn't be nearer the real one than the gap without."], "caution": "Some of these results are doubtful; see the notes after them.", "values": {"surface_energy_J_per_m2": 0.54, "ionisation_energy_eV": 2.02, "electron_affinity_eV": 1.56, "ionisation_energy_hse06_eV": 2.06, "electron_affinity_hse06_eV": 1.5, "gap_at_face_eV": 0.46, "tensile_surface_stress_averaged_over_directions_N_per_m": -0.8, "outer_atoms_move_out_from_slab_middle_A": {"Ba": -0.81}}, "structure": {"cell": {"a": 4.625, "c": 14.981}, "sites": [["Ba", "2a", 0, 0, 0], ["Mg", "4d", 0, 0.5, 0.25], ["Bi", "4e", 0, 0, 0.372]], "relaxed_in": "r²SCAN+rVV10", "starting_structure": "a calculated one from the Alexandria database", "slab": {"atoms": 30, "thickness_A": 22.5, "surface_cell": {"a": 6.54, "b": 6.54, "gamma": 90.0}}}, "ground_state": {"method": "r²SCAN+rVV10", "program": "dft", "energy_above_hull_meV_per_atom": 21, "magnetic_order": "none"}, "notes_on_the_results": {"notes": ["The values leave out spin–orbit coupling, which takes the crystal's gap from 0.46 to 0.07 eV, and can move both band edges. If it inverts the bands, the real face may have states that cross the gap.", "The remaining notes are on the crystal's structure and ground state.", "The crystal lies 21 meV per atom above another structure of this formula, a measured one (COD 7221204) in space group P-3m1."]}, "run_times": {"this_property": ["The learned potential PET-OMat, first guess at the structure, which DFT may not use (5 atoms): 7 s on 4 vCPUs (AMD EPYC).", "The learned potential PET-OMat, screening and relaxations of candidate slabs, 3 runs (at most 128 atoms): from 30 s (1 face) to 3.0 min (13 faces) on 16 vCPUs, summing to 4.1 min.", "r²SCAN+rVV10 relaxation in a fixed cell, 8 runs (cell with vacuum): from 12 s (20 atoms, 16 k-points, 2 steps) to 66 s (60 atoms, 9 k-points, 5 steps) on 16 vCPUs (AMD EPYC), summing to 4.0 min.", "r²SCAN+rVV10 single point, 6 runs: from 18 s (10 atoms, 5×5×5 k-mesh) to 70 s (25 atoms, 8 k-points, cell with vacuum) on 4 vCPUs (Intel Xeon), summing to 3.5 min.", "r²SCAN+rVV10 single point, 10 runs: from 9 s (10 atoms, 128 k-points) to 2.8 min (60 atoms, 16 k-points, cell with vacuum) on 16 vCPUs, summing to 6.1 min.", "r²SCAN+rVV10 single point with band energies, 4 runs (cell with vacuum): from 32 s (30 atoms, 25 k-points, bands at 16 k-points) to 2.1 min (60 atoms, 16 k-points, bands at 17 k-points) on 16 vCPUs, summing to 5.1 min.", "r²SCAN+rVV10 single point with band energies (5 atoms, 147 k-points, bands at 1 k-point): 7 s on 4 vCPUs (Intel Xeon).", "HSE06 single point with band energies (5 atoms, 147 k-points, bands at 7 k-points): 19 s on 16 vCPUs (AMD EPYC).", "HSE06 single point, 4 runs (cell with vacuum): from 27 s (20 atoms, 9 k-points) to 3.5 min (40 atoms, 4 k-points) on 16 vCPUs, summing to 5.5 min.", "Together these used 6.9 vCPU-hours.", "These runs were for 4 cuts of its faces together."]}}